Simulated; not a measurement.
{"formula": "C16H11N2OP", "space_group": "P-1", "property": "electric field gradients and quadrupole couplings", "method": {"name": "r²SCAN+rVV10", "program": "dft", "known_error": "In our tests on 74 crystals, 83 quadrupole couplings of various elements lay typically 10% from the measured ones, and within 25% four times in five, though small ones can be far off."}, "notes": ["The gradients are for atoms at rest. Vzz is the tensor's principal value of largest size. A coupling is the size of eQVzz/h, for the isotope's tabulated quadrupole moment Q (Stone, IAEA, INDC(NDS)-0833, 2021). A site's number counts its element's sites in the structure's order.", "Our tests had no ²H, and no ¹⁴N in a molecule. Where water or a CH₃, NH₃ or NH₄ group turns, a measured coupling is an average, and can be far smaller.", "The remaining notes are on the crystal's structure and ground state.", "In a crystal of molecules, the gap in r²SCAN+rVV10 was typically 35 to 45% narrower than by G₀W₀ in our tests."], "values": {"sites": {"C1": {"Vzz_1e21_V_per_m2": 3.65, "asymmetry": 0.61}, "C2": {"Vzz_1e21_V_per_m2": 2.9, "asymmetry": 0.11}, "C3": {"Vzz_1e21_V_per_m2": 3.43, "asymmetry": 0.1}, "C4": {"Vzz_1e21_V_per_m2": 3.1, "asymmetry": 0.12}, "C5": {"Vzz_1e21_V_per_m2": 3.37, "asymmetry": 0.64}, "C6": {"Vzz_1e21_V_per_m2": 3.31, "asymmetry": 0.34}, "C7": {"Vzz_1e21_V_per_m2": 3.15, "asymmetry": 0.04}, "C8": {"Vzz_1e21_V_per_m2": 3.19, "asymmetry": 0.18}, "C9": {"Vzz_1e21_V_per_m2": 2.33, "asymmetry": 0.34}, "C10": {"Vzz_1e21_V_per_m2": 2.84, "asymmetry": 0.08}, "C11": {"Vzz_1e21_V_per_m2": 3.13, "asymmetry": 0.14}, "C12": {"Vzz_1e21_V_per_m2": 3.37, "asymmetry": 0.29}, "C13": {"Vzz_1e21_V_per_m2": 2.14, "asymmetry": 0.5}, "C14": {"Vzz_1e21_V_per_m2": 3.28, "asymmetry": 0.58}, "C15": {"Vzz_1e21_V_per_m2": 3.43, "asymmetry": 0.5}, "C16": {"Vzz_1e21_V_per_m2": 2.21, "asymmetry": 0.34}, "H1": {"Vzz_1e21_V_per_m2": 2.84, "asymmetry": 0.06, "isotope": "2H", "quadrupole_coupling_size_MHz": 0.196, "highest_NQR_line_MHz": 0.15}, "H2": {"Vzz_1e21_V_per_m2": 2.91, "asymmetry": 0.06, "isotope": "2H", "quadrupole_coupling_size_MHz": 0.201, "highest_NQR_line_MHz": 0.154}, "H3": {"Vzz_1e21_V_per_m2": 2.9, "asymmetry": 0.06, "isotope": "2H", "quadrupole_coupling_size_MHz": 0.201, "highest_NQR_line_MHz": 0.153}, "H4": {"Vzz_1e21_V_per_m2": 2.62, "asymmetry": 0.07, "isotope": "2H", "quadrupole_coupling_size_MHz": 0.181, "highest_NQR_line_MHz": 0.139}, "H5": {"Vzz_1e21_V_per_m2": 2.56, "asymmetry": 0.07, "isotope": "2H", "quadrupole_coupling_size_MHz": 0.177, "highest_NQR_line_MHz": 0.136}, "H6": {"Vzz_1e21_V_per_m2": 2.82, "asymmetry": 0.07, "isotope": "2H", "quadrupole_coupling_size_MHz": 0.195, "highest_NQR_line_MHz": 0.15}, "H7": {"Vzz_1e21_V_per_m2": 2.81, "asymmetry": 0.07, "isotope": "2H", "quadrupole_coupling_size_MHz": 0.194, "highest_NQR_line_MHz": 0.149}, "H8": {"Vzz_1e21_V_per_m2": 2.65, "asymmetry": 0.08, "isotope": "2H", "quadrupole_coupling_size_MHz": 0.183, "highest_NQR_line_MHz": 0.141}, "H9": {"Vzz_1e21_V_per_m2": 2.7, "asymmetry": 0.07, "isotope": "2H", "quadrupole_coupling_size_MHz": 0.187, "highest_NQR_line_MHz": 0.143}, "H10": {"Vzz_1e21_V_per_m2": 2.79, "asymmetry": 0.07, "isotope": "2H", "quadrupole_coupling_size_MHz": 0.193, "highest_NQR_line_MHz": 0.148}, "H11": {"Vzz_1e21_V_per_m2": 2.77, "asymmetry": 0.07, "isotope": "2H", "quadrupole_coupling_size_MHz": 0.191, "highest_NQR_line_MHz": 0.147}, "P": {"Vzz_1e21_V_per_m2": 2.63, "asymmetry": 0.76}, "O": {"Vzz_1e21_V_per_m2": 8.19, "asymmetry": 0.17, "isotope": "17O", "quadrupole_coupling_size_MHz": 5.07, "highest_NQR_line_MHz": 1.51}, "N1": {"Vzz_1e21_V_per_m2": -9.9, "asymmetry": 0.33, "Vzz_axis": "at 59° to its shortest bond (to C)", "isotope": "14N", "quadrupole_coupling_size_MHz": 4.89, "highest_NQR_line_MHz": 4.08}, "N2": {"Vzz_1e21_V_per_m2": -9.89, "asymmetry": 0.31, "Vzz_axis": "at 59° to its shortest bond (to C)", "isotope": "14N", "quadrupole_coupling_size_MHz": 4.89, "highest_NQR_line_MHz": 4.05}}}, "structure": {"cell": {"a": 7.412, "b": 9.492, "c": 9.884, "alpha": 88.56, "beta": 72.66, "gamma": 68.55}, "sites": [["C", "2i", 0.0021, 0.2005, 0.0414], ["C", "2i", 0.0861, 0.6764, 0.0286], ["C", "2i", 0.1302, 0.1402, 0.5274], ["C", "2i", 0.1449, 0.2775, 0.4848], ["C", "2i", 0.1856, 0.6716, 0.7374], ["C", "2i", 0.2295, 0.5448, 0.9459], ["C", "2i", 0.2231, 0.0655, 0.6258], ["C", "2i", 0.2526, 0.3408, 0.5398], ["C", "2i", 0.2791, 0.542, 0.7972], ["C", "2i", 0.3374, 0.3727, 0.1341], ["C", "2i", 0.3292, 0.1292, 0.6834], ["C", "2i", 0.3451, 0.4029, 0.995], ["C", "2i", 0.3439, 0.267, 0.6407], ["C", "2i", 0.3978, 0.848, 0.0835], ["C", "2i", 0.4659, 0.2303, 0.1551], ["C", "2i", 0.4807, 0.2901, 0.8838], ["H", "2i", 0.0436, 0.6856, 0.1438], ["H", "2i", 0.0435, 0.0939, 0.4838], ["H", "2i", 0.0707, 0.3353, 0.4088], ["H", "2i", 0.117, 0.0956, 0.9809], ["H", "2i", 0.2256, 0.6751, 0.6225], ["H", "2i", 0.208, 0.9601, 0.6613], ["H", "2i", 0.24, 0.4569, 0.2237], ["H", "2i", 0.2664, 0.4466, 0.5037], ["H", "2i", 0.2884, 0.9381, 0.1658], ["H", "2i", 0.3951, 0.073, 0.7639], ["H", "2i", 0.4658, 0.2024, 0.2623], ["P", "2i", 0.471, 0.3598, 0.7133], ["O", "2i", 0.336, 0.6381, 0.3883], ["N", "2i", 0.0454, 0.7987, 0.8168], ["N", "2i", 0.4057, 0.8779, 0.9493]], "relaxed_in": "r²SCAN+rVV10", "starting_structure": "a measured one from the Crystallography Open Database"}, "ground_state": {"method": "r²SCAN+rVV10", "program": "dft", "energy_above_hull_meV_per_atom": 241, "magnetic_order": "none"}, "notes_on_the_results": {"notes": ["By Löwdin's projections, N1's p orbital along the axis of Vzz holds 1.62 electrons, and the two across it 1.13 each on average; N2's p orbital along the axis of Vzz holds 1.61 electrons, and the two across it 1.14 each on average. These counts move charge from anions to cations, so they compare only between sites with like neighbours, and to about 0.03 electron. In our tests such counts followed large changes of a gradient, but not always those of about 10%.", "The remaining notes are on the crystal's structure and ground state.", "Its volume ends 6% smaller than in the measured structure from which it began. The calculation leaves out thermal and zero-point expansion."]}, "run_times": {"this_property": ["r²SCAN+rVV10 single point with electric field gradients (62 atoms, 75 k-points): 43 s on 16 vCPUs (Intel Xeon).", "r²SCAN+rVV10 single point (62 atoms, 75 k-points): 64 s on 16 vCPUs (Intel Xeon).", "Together these used 29 vCPU-minutes."]}}